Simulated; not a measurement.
{"formula": "Au8Ga2Si", "space_group": "C2/m", "property": "optical response and colour of a metal", "method": {"name": "r²SCAN", "program": "dft", "known_error": "In our tests on 21 metals, its reflectance near 633 nm missed the measured one by 4 percentage points in the median, but by 19 to 28 in copper, TiN and AuAl₂, and in an earlier test by 38 in VN."}, "notes": ["The spectrum is that of independent particles, without local fields or spin–orbit coupling. The free electrons' damping isn't calculated, but taken as 0.1 eV. The transitions between bands are smeared by 0.1 eV, and their lifetimes, which would smooth peaks and dips, are left out.", "A reflectance is a flat surface's at normal incidence, and the colour is that of its mirror reflection in daylight. They and ε are means over polarisations. The film is free-standing and has that mean ε, and the sunlight is AM1.5G. The sphere is far smaller than the wavelength, and a value for a range is a mean over photon energy.", "r²SCAN puts the filled d bands of Au too high, so any transitions from them begin too low, in a true metal by some tenths of an eV.", "The lowest plasmon is taken as the first energy at which ε₁ rises through zero with an ε₂ under 2, or under 5 if that zero is sharp."], "caution": "The crystal's structure or ground state is in some doubt; see the notes after the results.", "values": {"unscreened_plasma_energy_of_free_electrons_eV": 5.43, "least_unscreened_plasma_energy_over_polarisations_eV": 5.14, "polarisation_of_plasmon_and_onset": "in the direction in which the crystal conducts best", "lowest_plasmon_eV": null, "interband_onset_eV": null, "reflectance_percent": {"450 nm": 71, "550 nm": 72, "633 nm": 75, "650 nm": 74}, "permittivity_at_633_nm": {"ε1": -20, "ε2": 24}, "interband_ε2": {"0.5 eV": 110, "0.75 eV": 71, "1 eV": 58, "1.25 eV": 42, "1.5 eV": 38, "2 eV": 22, "3 eV": 7.9, "5 eV": 5.5}, "plasmonic_quality_−ε1/ε2_at_633_nm": 0.85, "colour_CIELAB": {"L*": 88, "a*": 0, "b*": 2, "C*": 2}, "sunlight_absorbed_by_an_opaque_piece_percent": 26, "daylight_through_a_10_nm_film_percent": 19, "width_of_hyperbolic_range_eV": 0.0, "absorption_of_a_small_sphere_in_water_um2_per_um3": {"400 to 700 nm": 14, "700 to 1350 nm": 2.8}, "mean_interband_ε2_from_800_to_2500_nm": 60}, "structure": {"cell": {"a": 16.565, "b": 3.583, "c": 6.825, "beta": 101.91}, "sites": [["Au", "4i", 0.0914, 0, 0.5616], ["Au", "4i", 0.1512, 0, 0.9771], ["Au", "4i", 0.2797, 0, 0.3124], ["Au", "4i", 0.4926, 0, 0.7411], ["Ga", "4i", 0.3358, 0, 0.7194], ["Si", "2a", 0, 0, 0]], "relaxed_in": "r²SCAN", "starting_structure": "a calculated one from the Alexandria database"}, "ground_state": {"method": "r²SCAN", "program": "dft", "energy_above_hull_meV_per_atom": 61, "magnetic_order": "none"}, "notes_on_the_results": {"notes": ["The free electrons' plasma energy is 5.43 eV (5.7 along b, 5.4 at 27° from c and 5.1 at 15° from a). The plasmon is given for light polarised in the direction in which the crystal conducts best. That polarisation's ε₁ first rises through zero at 10.10 eV, but with an ε₂ of 2.1 that is too damped to count as a plasmon. With such a loss a zero counts only if its width is under a fifth of its energy, and this one's width is more than that energy. That polarisation has no plasmon up to 21 eV.", "For light polarised in the direction in which the crystal conducts best, the ε₂ of the transitions between bands is already over 1 at 0.3 eV, the lowest energy that is looked at, so no onset is given.", "At 633 nm, depending on the polarisation, the reflectance runs from 72 to 76%, a contrast of 5 points by the unrounded values.", "The absorption of a small sphere of it in water has no strong, clear peak between 0.5 and 5 eV, but rises to 85 μm² per μm³ by 5 eV. The sphere's plasmon needs ε₁ near −3.5 and a small ε₂.", "The remaining notes are on the crystal's structure and ground state.", "Started from a learned potential's guess instead, DFT relaxes the crystal into another form, with space group C2/m and 17.99 Å³ per atom, which is 22 meV per atom lower, and which the energy above the hull doesn't count."]}, "run_times": {"this_property": ["r²SCAN single point with independent-particle optics (11 atoms, 336 k-points, 151 bands, k·p interpolation between the k-points): 52 s on 16 vCPUs (AMD EPYC)."]}}